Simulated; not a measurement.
{"formula": "Cu(IO3)2", "space_group": "P2_1", "property": "Bader charges", "method": {"name": "r²SCAN, with Bader's analysis of the density", "program": "our DFT code", "known_error": "In our tests on over 100 crystals, our DFT code's and VASP's mean charges of an element differed by 0.01 e in the median, and by about 0.3 e at most, in perchlorates, where our DFT code's match a calculation with all the electrons."}, "notes": ["Sites are numbered by element in the order of the structure's list, and are given only where an element's atoms differ by 0.05 e or more.", "A Bader charge is not an oxidation state: in a salt it's usually smaller, and in an alloy it also counts how the atoms share the space.", "Our own script averages the atoms' charges, and gives any maximum of the density on a bond between two like atoms of a non-metal or metalloid to those atoms.", "The values leave out spin–orbit coupling.", "The remaining notes are on the crystal's structure and ground state.", "r²SCAN can choose the wrong magnetic order, or give one to a crystal that really has none."], "caution": "The crystal's structure or ground state is in some doubt; see the notes after the results.", "values": {"mean_charges_e": {"Cu": 1.31, "I": 2.71, "O": -1.12}, "charges_of_unlike_sites_e": {"O1": -1.13, "O2": -1.14, "O3": -1.09, "O4": -1.15, "O5": -1.12, "O6": -1.1}, "mean_basin_volumes_Å3": {"Cu": 9.5, "I": 16.3, "O": 15.0}}, "structure": {"cell": {"a": 5.598, "b": 5.124, "c": 9.278, "beta": 96.77}, "sites": [["Cu", "2a", 0.2193, 0, 0.2457], ["I", "2a", 0.2573, 0.0842, 0.9018], ["I", "2a", 0.2663, 0.5948, 0.5676], ["O", "2a", 0.0212, 0.7888, 0.6203], ["O", "2a", 0.0893, 0.3176, 0.7761], ["O", "2a", 0.1407, 0.1984, 0.067], ["O", "2a", 0.3477, 0.8019, 0.4189], ["O", "2a", 0.4574, 0.7519, 0.0869], ["O", "2a", 0.4991, 0.725, 0.7052]], "relaxed_in": "r²SCAN", "starting_structure": "a calculated one from the Materials Project"}, "ground_state": {"method": "r²SCAN", "program": "our DFT code", "energy_above_hull_meV_per_atom": 0, "magnetic_order": "antiferromagnetic"}, "notes_on_the_results": {"notes": ["The remaining notes are on the crystal's structure and ground state.", "Without a U, the gap in r²SCAN of a compound with moments on an open d shell can be several times too narrow."]}, "run_times": {"this_property": ["Our DFT code, r²SCAN single point with Bader charges (36 atoms, 84 k-points, spin-polarised): 71 s on 16 vCPUs (AMD EPYC)."]}}